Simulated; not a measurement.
{"formula": "Hf4CuZn", "space_group": "P4/mmm", "property": "plasma frequency and Fermi velocity", "method": {"name": "r²SCAN", "program": "The DFT code and BoltzTraP2 26.3.1", "known_error": "In our tests on 28 metals, its plasma frequencies missed the measured ones by 13% in the median and were mostly too high, most of all in the magnets Fe and FeSn, at 1.7 and 2.6 times the measured."}, "notes": ["BoltzTraP2 interpolated the bands from 180 irreducible k-points. The sums over the Fermi surface are at 300 K, without spin–orbit coupling. The plasma frequency is Drude's, unscreened. All electrons are taken to have one mean free path λ, which isn't calculated. Correlations that make electrons heavier are left out."], "structure": {"cell": {"a": 3.185, "c": 11.265}, "sites": [["Hf", "2g", 0, 0, 0.3394], ["Hf", "2h", 0.5, 0.5, 0.1533], ["Cu", "1a", 0, 0, 0], ["Zn", "1d", 0.5, 0.5, 0.5]], "relaxed_in": "r²SCAN", "starting_structure": "a calculated one from the Alexandria database"}, "values": {"plasma_frequency_eV": 3.46, "rms_fermi_velocity_1e5_m_per_s": 4.01, "resistivity_times_mean_free_path_1e-16_ohm_m2": 17.4, "lowest_plasma_frequency_eV": 2.49, "highest_plasma_frequency_eV": 3.86, "resistivity_times_mean_free_path_along_best_axis_1e-16_ohm_m2": 14.2, "resistivity_times_mean_free_path_along_worst_axis_1e-16_ohm_m2": 31.9}, "ground_state": {"method": "r²SCAN", "program": "dft", "energy_above_hull_meV_per_atom": 2, "magnetic_order": "none"}, "notes_on_the_results": {"notes": ["The plasma frequency is 3.86 eV in the ab plane and 2.49 along c, with a root mean square of 3.46. On their own k-mesh, these sums have 0.54 states per eV and atom at the Fermi level.", "The resistivity times λ is 14.2 × 10⁻¹⁶ Ω m² in the ab plane and 31.9 along c, with a harmonic mean of 17.4."]}, "run_times": {"this_property": ["r²SCAN single point with band energies, 2 runs (6 atoms, 392 k-points): 12 s (bands at 72 k-points) and 16 s (bands at 180 k-points) on 4 vCPUs (AMD EPYC).", "r²SCAN single point with band energies (6 atoms, 392 k-points, bands at 320 k-points): 12 s on 16 vCPUs (AMD EPYC).", "BoltzTraP2, band interpolation and Boltzmann transport, 2 runs (6 atoms, 4 bands): 3 s (72 irreducible k-points) and 3 s (180 irreducible k-points) on 4 vCPUs (AMD EPYC).", "Together these used 5.5 vCPU-minutes."]}}